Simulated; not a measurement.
{"formula": "RbMgH3", "space_group": "P6_3/mmc", "property": "refractive index and optical absorption", "method": {"name": "r²SCAN by independent particles, moved to HSE06's gap, without excitons, local fields, phonons or spin–orbit coupling", "program": "dft", "known_error": "In our tests on 54 crystals with direct gaps over 1.2 eV, it missed the refractive index measured below the gap by 3% on average, while Abbe numbers were about a quarter too high, and absorption near the edge was often only half the measured."}, "notes": ["The onsets share the error of HSE06's gap. In our tests on 150 semiconductors to which it gave 1 to 4 eV, HSE06 missed the measured gap by 0.3 eV on average, and was up to about 1 eV too narrow in ionic ones.", "The remaining notes are on the crystal's structure and ground state.", "The gap in r²SCAN is typically 20 to 30% too narrow, by our tests."], "values": {"refractive_index_at_long_wavelengths": 1.79, "electronic_permittivity": 3.19, "refractive_index_at_589_nm": 1.83, "birefringence_at_long_wavelengths": 0.002, "birefringence_at_589_nm": 0.003, "abbe_number": 25, "onset_of_direct_absorption_at_1_per_μm_eV": 4.9, "onset_above_band_gap_eV": 1.26, "onset_of_direct_absorption_at_10_per_μm_eV": 5.69, "direct_absorption_at_589_nm_per_μm": 0, "efficiency_of_an_ideal_solar_cell_0.5_μm_thick_by_direct_absorption_percent": 0.0}, "structure": {"cell": {"a": 5.885, "c": 14.271}, "sites": [["Rb", "2b", 0, 0, 0.25], ["Rb", "4f", "1/3", "2/3", 0.0956], ["Mg", "2a", 0, 0, 0], ["Mg", "4f", "1/3", "2/3", 0.654], ["H", "6h", 0.5239, 0.0478, 0.25], ["H", "12k", 0.166, 0.332, 0.5798]], "relaxed_in": "r²SCAN", "starting_structure": "a calculated one from the Materials Project"}, "ground_state": {"method": "r²SCAN", "program": "dft", "energy_above_hull_meV_per_atom": 0, "magnetic_order": "none"}, "notes_on_the_results": {"notes": ["Every transition is moved up by 0.40 eV, which makes the least direct gap 3.97 eV, as in HSE06. The band gap in HSE06 is 3.64 eV, and without phonons nothing is absorbed between the two.", "The transition across r²SCAN's least direct gap, at Γ, is forbidden or nearly so: its Kane energy 2|p|²/m is under 0.01 eV. The first transition at that point whose mean Kane energy is 1 eV or more lies 0.99 eV higher.", "Direct absorption that is under 1 per μm, but can still matter in a thick piece, begins at the least direct gap of 3.97 eV.", "Some polarisation reaches 1 per μm at 4.81 eV, and at 5.42 eV all of them do, a spread of 0.61 eV. By axis, it is first reached at 4.81 eV across c and 5.42 eV along c.", "Up to 11 eV, the mean ε₂, smoothed, has a peak of 8.7 at 6.5 eV."]}, "run_times": {"this_property": ["HSE06 single point (30 atoms, 32 k-points): 14 s on 16 vCPUs (AMD EPYC).", "r²SCAN single point with independent-particle optics, 2 runs (30 atoms, 50 k-points): 16 s (1 k-point for the optics, 53 empty bands) and 5.9 min (91 empty bands) on 4 vCPUs (AMD EPYC).", "Together these used 28 vCPU-minutes."]}}